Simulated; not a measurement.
{"formula": "In3AsSe6", "space_group": "P-1", "property": "point defect", "of": {"defect": "Se vacancy", "site": ["Se", "2i", 0.2572, 0.9506, 0.0939]}, "method": {"name": "DD-RSH-CAM supercell at one k-point, with the atoms held where r²SCAN+rVV10 left them after a search in PBEsol, and corrected for its size", "program": "VASP 6.6.1, with our DFT code for the band gap and the permittivities, and pydefect 0.10.1 for the correction", "known_error": "Seven anion vacancies' levels were 0.2 eV from measured ones on average."}, "caution": "Some of these results are doubtful; see the notes after them.", "structure": {"cell": {"a": 4.043, "b": 11.41, "c": 12.851, "alpha": 108.5, "beta": 92.4, "gamma": 102.27}, "sites": [["In", "2i", 0.0411, 0.1721, 0.1185], ["In", "2i", 0.2369, 0.6769, 0.2775], ["In", "2i", 0.347, 0.6409, 0.6429], ["As", "2i", 0.1261, 0.0899, 0.7663], ["Se", "2i", 0.0459, 0.192, 0.3383], ["Se", "2i", 0.2651, 0.5461, 0.4054], ["Se", "2i", 0.2572, 0.9506, 0.0939], ["Se", "2i", 0.2898, 0.3358, 0.8579], ["Se", "2i", 0.2704, 0.9144, 0.3806], ["Se", "2i", 0.3694, 0.6657, 0.8599]], "relaxed_in": "r²SCAN+rVV10", "starting_structure": "a calculated one from the Alexandria database"}, "values": {"host_band_gap_eV": 1.59, "stable_charges": [2, 0], "further_charges_may_be_stable": true, "transition_levels": [{"charges": "+2/0", "above_valence_band_eV": 1.12, "below_conduction_band_eV": 0.47}]}, "ground_state": {"method": "r²SCAN+rVV10", "program": "our DFT code", "energy_above_hull_meV_per_atom": 35, "magnetic_order": "none"}, "notes_on_the_results": {"notes": ["Charges from +2 to 0 were calculated, in a supercell of 60 atoms whose images lie 12.1 Å apart. There, at one mean-value k-point, away from Γ, VASP relaxed nine defect structures with PBEsol, and then, with r²SCAN+rVV10, the best at each charge that the defect held. A relaxation stops, often at its first step in the second functional, once it is predicted to gain under 4 meV more in the first or 8 meV in the second, and that gain is counted. One that runs out of steps may have up to 50 meV left. The size correction (after Kumagai and Oba) uses a static permittivity of 13.2 to 18.9 by axis. Of three sites it is on the one that is lowest at a charge of +2, by 0.46 and 1.20 eV in PBEsol. Its other charges were started only there, and on another site its levels may differ. Of the six sites that Se has, only three were calculated.", "VASP then ran DD-RSH-CAM on three of the defect's structures and on the perfect cell, with the atoms held. Those are the states that were stable in r²SCAN or might become so, and the hybrid hasn't tested any other charge. The valence-band top is the perfect cell's highest level, moved by r²SCAN's step from its k-point to the true top, and the gap of 1.6 eV is DD-RSH-CAM's by our DFT code. DD-RSH-CAM's share of exact exchange falls from 100% at short range to 12% at long range, which is the inverse of the crystal's electronic permittivity, and is half way between at 0.4 Å.", "As the Fermi level rises through the gap, the defect's charge seems to go from +2 to 0. (+2/0) lies 1.12 eV above the valence-band top and 0.47 eV below the conduction-band bottom. It takes more than one electron at once (negative U), and there the charge +1 lies 0.41 eV higher by a hydrogen-like estimate. No negative state was found to be stable in the gap.", "Counting from the valence-band top, the study from r²SCAN+rVV10's energies, in HSE06's gap of 1.4 eV, has (+2/0) at 0.81 eV. That puts (+2/0) 0.60 eV below HSE06's conduction-band bottom.", "At a charge of +2, its nearest As (at first 2.51 Å away) moves about 0.05 Å outwards, and its 2 nearest In (at first 2.73 to 2.78 Å away) move by 0.2 to 0.4 Å outwards. At a charge of 0, its nearest As (at first 2.51 Å away) moves about 0.2 Å outwards, and its 2 nearest In (at first 2.73 to 2.78 Å away) move by up to 0.4 Å outwards and 0.5 Å inwards.", "No run was made at a negative charge, since the search stops where PBEsol shows no level of the defect's own for more electrons, so such a state isn't ruled out.", "The study in r²SCAN has these doubts, which the hybrid hasn't tested. A separate search, for the crystal's doping limits, found this defect lower, with a formation energy at the valence-band top of 3.87 eV at a charge of −2, though perhaps on another site. So a stable charge or a level may be missing or wrong here.", "The remaining notes are on the crystal's structure and ground state.", "The crystal's relaxation moved far from the starting structure.", "The crystal's strongest bonds, judged by their lengths, formed layers before its relaxation, and now form a three-dimensional network.", "At its size, the gap in r²SCAN+rVV10 is typically 20 to 40% too narrow, by our tests, and can be under half the real one."]}, "run_times": {"this_property": ["Our DFT code, r²SCAN DFPT permittivity and Born charges with their ground state (20 atoms, 32 k-points, further k-points of its own for the field's response): 2.3 min on 16 vCPUs (AMD EPYC).", "Our DFT code, RPA@r²SCAN dielectric matrix at one q-point with its ground state (20 atoms, 2 k-points, 2,276 empty bands, 100 eV screening cutoff): 2.1 min on 16 vCPUs (AMD EPYC).", "Our DFT code, DD-RSH-CAM single point (20 atoms, 24 k-points): 12 min on 32 vCPUs (Intel Xeon).", "Our DFT code, DD-RSH-CAM's screened stand-in single point with band energies (20 atoms, 24 k-points, bands at 6 k-points): 6.3 min on 32 vCPUs (AMD EPYC).", "Our DFT code, r²SCAN single point, 2 runs (20 atoms): 23 s (20 k-points) and 40 s (90 k-points) on 4 vCPUs.", "Our DFT code, r²SCAN single point with band energies, 3 runs (20 atoms, 20 k-points): from 16 s (bands at 30 k-points) to 25 s (bands at 75 k-points) on 16 vCPUs, summing to 66 s.", "Our DFT code, r²SCAN single point with band energies, 2 runs (20 atoms): 33 s (48 k-points, bands at 4 k-points) and 1.9 min (20 k-points, bands at 61 k-points) on 4 vCPUs.", "Our DFT code, HSE06 single point with band energies (20 atoms, 24 k-points, bands at 6 k-points): 3.7 min on 32 vCPUs (AMD EPYC).", "Our DFT code, r²SCAN DFPT Γ-point phonons, permittivity and Born charges with their ground state (20 atoms, 32 k-points, further k-points of its own for the field's response): 5.3 min on 16 vCPUs (Intel Xeon).", "pydefect, finite-size charge corrections, 10 runs: 2 to 4 s each on 4 vCPUs, summing to 23 s.", "Its runs, timed or not, include those on the perfect crystal, and the semilocal search for the defect's structures."]}}